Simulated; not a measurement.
{"formula": "C", "space_group": "Fd-3m", "property": "a dopant's or impurity's charge states, levels and formation energy", "of": {"defect": "Ba on C's site"}, "series": ["Guests on C's site in C (Fd-3m)", "Ba on C's site in different crystals"], "results": {"r²SCAN": {"method": {"name": "r²SCAN supercell at one k-point, searched from several starting structures in PBEsol, corrected for its size, and set against HSE06's band edges, with the energies of the states that are stable or nearly so from a larger supercell of 280 atoms", "program": "VASP 6.6.1 for the supercells and the alignment of the band edges, and our DFT code for the host's permittivities, gap in HSE06 and competing phases, with our own scripts for the search, the relaxations and the size correction", "known_error": "As it's run here, against 16 measured levels of s and p elements on a site (12 in Si or Ge), this method was 0.09 eV off on average, or 7% of the gap (34% at worst), where guessing mid-gap is 31% off. That passed our mark. It gave no value for 2 more. The tests of the method as it's run here weren't blind: the calculation, and our rules for which values count, were refined after results on those cases had been seen, though nothing was fitted to them. Formation energies were checked only for 8 interstitial 3d metals in Si, and were 0.43 eV (16%) from measured ones on average, and mostly too low.", "formation_energies": "They are VASP's, all lowered by 0.10 eV, which is our DFT code's difference from it on single points at a charge of 0, each with its own elements. That is because VASP's PAW files here are lighter."}, "values": {"host_band_gap_in_HSE06_eV": 5.3, "stable_charges": [2, 1, 0, -1, -2], "transition_levels": [{"charges": "+2/+1", "above_valence_band_eV": 1.48, "below_conduction_band_eV": 3.82}, {"charges": "+1/0", "above_valence_band_eV": 1.85, "below_conduction_band_eV": 3.45}, {"charges": "0/-1", "above_valence_band_eV": 3.63, "below_conduction_band_eV": 1.67}, {"charges": "-1/-2", "above_valence_band_eV": 4.19, "below_conduction_band_eV": 1.11}], "formation_energy_with_fermi_level_at_valence_band_top_eV": {"+3": 22.7, "+2": 22.11, "+1": 23.59, "0": 25.44, "-1": 29.07, "-2": 33.26}, "formation_energy_with_fermi_level_in_mid_gap_eV": 25.44, "growth_for_these_energies": {"favours_the_defect": "most", "chemical_potentials_from_elements_at_0_K_eV": {"Ba": -1.0, "C": 0.12}, "in_equilibrium_with": ["solid BaC₈ from OQMD"]}, "unpaired_electrons": {"+2": 2, "+1": 1, "0": 0, "-1": 1, "-2": 0}, "capture_of_a_carrier": {"charge_before": 1, "captures": "electron", "zero_phonon_line_eV": 3.45, "relaxation_energy_eV": 0.27, "mean_phonon_energy_meV": 79, "huang_rhys_factor": 3.5, "classical_barrier_to_nonradiative_capture_eV": 9.23, "emission_peak_if_radiative_eV": 3.18, "emission_width_at_300_K_eV": 0.36}}, "bader_charges": {"method": "Bader's partition of r²SCAN's density in our DFT code, on VASP's structures and spins, in units of e. They are usually much smaller than formal charges.", "by_the_cell's_charge": {"+2": {"guest": 1.35, "atom_that_it_replaces": 0.0, "nearest_neighbours": [{"element": "C", "count": 4, "mean_charge": -0.23, "in_the_perfect_crystal": 0.0}]}, "+1": {"guest": 1.31, "atom_that_it_replaces": 0.0, "nearest_neighbours": [{"element": "C", "count": 4, "mean_charge": -0.27, "in_the_perfect_crystal": 0.0}]}, "0": {"guest": 1.3, "atom_that_it_replaces": 0.0, "nearest_neighbours": [{"element": "C", "count": 4, "mean_charge": -0.3, "in_the_perfect_crystal": 0.0}]}, "−1": {"guest": 1.19, "atom_that_it_replaces": 0.0, "nearest_neighbours": [{"element": "C", "count": 4, "mean_charge": -0.29, "in_the_perfect_crystal": 0.0}]}, "−2": {"guest": 1.12, "atom_that_it_replaces": 0.0, "nearest_neighbours": [{"element": "C", "count": 4, "mean_charge": -0.3, "in_the_perfect_crystal": 0.0}]}}}, "second_code": {"method": "Our DFT code repeated the stable states in r²SCAN as single points on VASP's structures and spins, with its own PAW files and its own energies of the elements. It then searched each for a lower electronic state, with the spin free and the atoms held. The structures, the band edges, any change in a larger supercell and any hydrogen-like estimate are taken from the first calculation, so those aren't checked.", "levels_above_valence_band": {"(+2/+1)": {"VASP_eV": 1.48, "dft_eV": 1.43, "difference_as_percent_of_the_gap": -0.9}, "(+1/0)": {"VASP_eV": 1.85, "dft_eV": 1.84, "difference_as_percent_of_the_gap": -0.1}, "(0/−1)": {"VASP_eV": 3.63, "dft_eV": 3.66, "difference_as_percent_of_the_gap": 0.5}, "(−1/−2)": {"VASP_eV": 4.19, "dft_eV": 4.2, "difference_as_percent_of_the_gap": 0.1}}, "formation_energy_from_the_elements_in_mid_gap": {"VASP_eV": 24.43, "dft_eV": 24.33, "difference_as_percent": -0.4}, "search_by_charge": {"+2": "It found no state more than 0.05 eV lower.", "+1": "It found no state more than 0.05 eV lower.", "0": "It found no state more than 0.05 eV lower.", "−1": "It found no state more than 0.05 eV lower.", "−2": "It found no state more than 0.05 eV lower."}}, "g0w0": {"method": "Our DFT code ran G₀W₀ from r²SCAN, without spin–orbit coupling, on the host's own cell, with a k-mesh of 6×6×6, and on the defect's closed shells, with the supercell's 128 sites and one k-point. A closed shell's quasiparticle gives the level with the atoms held, and our own code corrects that for the cell's size, taking its charge as a point. VASP's energy of the relaxation that follows is added where an electron leaves, and subtracted where one arrives. A level that takes several electrons at once is the mean of its steps. These levels weren't converged in the cell's size or checked against measurements, and a d or f level can depend strongly on the functional from which G₀W₀ starts.", "host's_gap_eV": 5.78, "levels": {"(+1/0)": {"r²SCAN's_level_as_percent_of_HSE06's_gap": 35, "G₀W₀'s_level_above_its_valence_band_eV": 2.08, "as_percent_of_its_gap": 36, "steps": [{"from_charge": 0, "to_charge": 1, "G₀W₀'s_level_with_the_atoms_held_eV": 1.94, "r²SCAN's_relaxation_energy_eV": 0.31, "change_in_a_larger_supercell_eV": -0.17}]}, "(0/−1)": {"r²SCAN's_level_as_percent_of_HSE06's_gap": 69, "G₀W₀'s_level_above_its_valence_band_eV": 3.89, "as_percent_of_its_gap": 67, "steps": [{"from_charge": 0, "to_charge": -1, "G₀W₀'s_level_with_the_atoms_held_eV": 4.67, "r²SCAN's_relaxation_energy_eV": 0.44, "change_in_a_larger_supercell_eV": -0.34}]}, "(−1/−2)": {"r²SCAN's_level_as_percent_of_HSE06's_gap": 79, "G₀W₀'s_level_above_its_valence_band_eV": 4.55, "as_percent_of_its_gap": 79, "steps": [{"from_charge": -2, "to_charge": -1, "G₀W₀'s_level_with_the_atoms_held_eV": 4.79, "r²SCAN's_relaxation_energy_eV": 0.27, "change_in_a_larger_supercell_eV": -0.5}]}}}}, "HSE06": {"method": {"name": "HSE06 supercell at one k-point, with the atoms relaxed from where r²SCAN left them after a search in PBEsol, and corrected for its size, with r²SCAN's changes of energy in a larger supercell of 280 atoms", "program": "Our DFT code, after the semilocal runs in VASP 6.6.1, with our own scripts for the search, the relaxations and the size correction", "known_error": "As it's run here, against 18 measured levels of s and p elements on a site (13 in Si or Ge), this method was 0.08 eV off on average, or 9% of the gap (36% at worst), and mostly too high, where guessing mid-gap is 32% off. That passed our mark. The tests of the method as it's run here weren't blind: the calculation, and our rules for which values count, were refined after results on those cases had been seen, though nothing was fitted to them."}, "values": {"host_band_gap_eV": 5.3, "stable_charges": [2, 1, 0, -1, -2], "transition_levels": [{"charges": "+2/+1", "above_valence_band_eV": 1.28, "below_conduction_band_eV": 4.02}, {"charges": "+1/0", "above_valence_band_eV": 1.71, "below_conduction_band_eV": 3.59}, {"charges": "0/-1", "above_valence_band_eV": 3.59, "below_conduction_band_eV": 1.71}, {"charges": "-1/-2", "above_valence_band_eV": 4.09, "below_conduction_band_eV": 1.21}], "capture_of_a_carrier": {"charge_before": 1, "captures": "electron", "zero_phonon_line_eV": 3.59, "relaxation_energy_eV": 0.3, "mean_phonon_energy_meV": 78, "huang_rhys_factor": 3.8, "classical_barrier_to_nonradiative_capture_eV": 8.96, "emission_peak_if_radiative_eV": 3.29, "emission_width_at_300_K_eV": 0.38}}}, "DD-RSH-CAM": {"method": {"name": "DD-RSH-CAM supercell at one k-point, with the atoms relaxed from where r²SCAN left them after a search in PBEsol, and corrected for its size, with r²SCAN's changes of energy in a larger supercell of 280 atoms", "program": "Our DFT code, after the semilocal runs in VASP 6.6.1, with our own scripts for the search, the relaxations and the size correction", "known_error": "As it's run here, against 16 measured levels of s and p elements on a site (13 in Si or Ge), this method was 0.10 eV off on average, or 10% of the gap (42% at worst), and mostly too high, where guessing mid-gap is 31% off. That passed our mark. It gave no value for 2 more. The tests of the method as it's run here weren't blind: the calculation, and our rules for which values count, were refined after results on those cases had been seen, though nothing was fitted to them."}, "values": {"host_band_gap_eV": 5.56, "stable_charges": [2, 1, 0, -1, -2], "transition_levels": [{"charges": "+2/+1", "above_valence_band_eV": 1.51, "below_conduction_band_eV": 4.04}, {"charges": "+1/0", "above_valence_band_eV": 1.92, "below_conduction_band_eV": 3.64}, {"charges": "0/-1", "above_valence_band_eV": 3.74, "below_conduction_band_eV": 1.82}, {"charges": "-1/-2", "above_valence_band_eV": 4.25, "below_conduction_band_eV": 1.31}], "capture_of_a_carrier": {"charge_before": 1, "captures": "electron", "zero_phonon_line_eV": 3.64, "relaxation_energy_eV": 0.3, "mean_phonon_energy_meV": 79, "huang_rhys_factor": 3.8, "classical_barrier_to_nonradiative_capture_eV": 9.38, "emission_peak_if_radiative_eV": 3.34, "emission_width_at_300_K_eV": 0.38}}}}, "agreement": "The functionals r²SCAN, HSE06 and DD-RSH-CAM agree that this defect can turn positive (a donor level) or negative (an acceptor level), and that it is stable at a charge of +2, +1, 0, −1 and −2. A level counts here however deep it is, and needn't dope the crystal. Of the levels that can be compared, (+2/+1) differs most: r²SCAN, HSE06 and DD-RSH-CAM put it 28%, 24% and 27% of the way up their gaps, and differ by 4% of the gap. These results aren't independent: the hybrids start from r²SCAN's structures and spins, or from each other's, and try no other charge, and r²SCAN takes HSE06's band edges.", "formation_energy_from_the_elements_in_mid_gap": {"about": "The guest comes from its element at 0 K, and any atom that it replaces returns to its own, so no compound limits their chemical potentials. The Fermi level is in the middle of HSE06's gap, and each method has its own lowest charge there. The elements have r²SCAN's structures and magnetic orders in each method, but for weak moments and moves worth under 0.05 eV, and any change that r²SCAN found in a larger supercell is added in each, except as the notes on HSE06 say. Unless it's noted otherwise, the r²SCAN and rev-vdW-DF2 values are VASP's, shifted by our DFT code's difference from it on single points in r²SCAN. The HSE06 value comes from the same code and supercells as its levels, with no dispersion forces. The rev-vdW-DF2 value comes from single points in VASP on r²SCAN's structures and spins, at each charge within 0.5 eV of the lowest in r²SCAN. HSE06's and rev-vdW-DF2's formation energies haven't been checked against measurements.", "r²SCAN": {"program": "VASP, shifted towards our DFT code", "charge": 0, "energy_eV": 24.33}, "HSE06": {"program": "our DFT code", "charge": 0, "energy_eV": 24.33, "by_charge_with_fermi_level_at_valence_band_top_eV": {"+2": 21.34, "+1": 22.62, "0": 24.33, "−1": 27.92, "−2": 32.01}}, "rev-vdW-DF2": {"program": "VASP, shifted towards our DFT code", "charge": 0, "energy_eV": 23.36}, "agreement": {"on_the_sign": "they agree", "spread_eV": 0.97, "spread_as_percent_of_the_mean_size": 4}}, "explaining_quantities": {"about": "These are for the first supercell, and the charges that came out stable, except those whose energy is only an estimate. Each functional relaxes from the last one's structure, and stops once it's predicted to gain under 8 meV more (16 in r²SCAN, after its first step), so distances may be a few hundredths of an Å off its own minimum, or still the last one's. One k-point can split bonds that should be equal, by as much as 6% for a soft centre in a narrow gap, and so a splitting of that size doesn't show a real distortion. A guest's move off its site may be false too. Orbitals are Kohn–Sham ones at the supercell's one k-point, which misses the band edges, and count from that functional's own valence-band top with no correction for the cell's charge, so they aren't transition levels. The nearest atoms needn't all be bonded.", "host_band_edges_on_r²SCAN's_structure_with_the_mean_potentials_aligned": {"r²SCAN": {"valence_band_top_eV": 0.0, "conduction_band_bottom_eV": 4.33}, "HSE06": {"valence_band_top_eV": -0.6, "conduction_band_bottom_eV": 4.7}}, "host_static_permittivity_in_r²SCAN_principal_values": [5.8, 5.8, 5.8], "r²SCAN": {"moments_and_shares": "within VASP's atomic spheres", "nearest_atoms_of_the_replaced_atom_Å": {"C": [1.54, 1.54, 1.54, 1.54]}, "by_charge": {"+2": {"no_atom_moved_in_this_functional": true, "nearest_atoms_Å": {"C": [2.07, 2.08, 2.1, 2.12, 2.55, 2.55, 2.56, 2.56, 2.58]}, "guest_off_its_site_Å": 0.06, "largest_move_of_a_host_atom_Å": 0.58, "the_cell's_moment_μB": 2, "moment_on_the_guest_μB": 0.18, "highest_filled_orbital": {"eV": 0.17, "percent_on_the_guest": 15}, "lowest_empty_orbital": {"eV": 1.88, "percent_on_the_guest": 23}}, "+1": {"nearest_atoms_Å": {"C": [1.94, 2.03, 2.06, 2.15, 2.38]}, "guest_off_its_site_Å": 0.28, "largest_move_of_a_host_atom_Å": 0.66, "the_cell's_moment_μB": 1, "moment_on_the_guest_μB": 0.09, "highest_filled_orbital": {"eV": 1.18, "percent_on_the_guest": 23}, "lowest_empty_orbital": {"eV": 2.06, "percent_on_the_guest": 22}}, "0": {"nearest_atoms_Å": {"C": [1.91, 2.05, 2.06, 2.06]}, "guest_off_its_site_Å": 0.32, "largest_move_of_a_host_atom_Å": 0.69, "the_cell's_moment_μB": 0, "highest_filled_orbital": {"eV": 1.52, "percent_on_the_guest": 23}, "lowest_empty_orbital": {"eV": 3.37, "percent_on_the_guest": 23}}, "-1": {"nearest_atoms_Å": {"C": [1.99, 2.08, 2.1, 2.11, 2.47, 2.47, 2.48]}, "guest_off_its_site_Å": 0.2, "largest_move_of_a_host_atom_Å": 0.65, "the_cell's_moment_μB": 1, "moment_on_the_guest_μB": 0.1, "highest_filled_orbital": {"eV": 2.82, "percent_on_the_guest": 21}, "lowest_empty_orbital": {"eV": 3.45, "percent_on_the_guest": 20}}, "-2": {"nearest_atoms_Å": {"C": [2.07, 2.08, 2.09, 2.09, 2.57, 2.57, 2.57, 2.57, 2.59, 2.59]}, "guest_off_its_site_Å": 0.04, "largest_move_of_a_host_atom_Å": 0.56, "the_cell's_moment_μB": 0, "highest_filled_orbital": {"eV": 3.0, "percent_on_the_guest": 18}, "lowest_empty_orbital": {"eV": 5.06, "percent_on_the_guest": 1}}}}, "HSE06": {"moments_and_shares": "Hirshfeld's and Voronoi's, in our DFT code", "nearest_atoms_of_the_replaced_atom_Å": {"C": [1.54, 1.54, 1.54, 1.54]}, "by_charge": {"+2": {"nearest_atoms_Å": {"C": [2.07, 2.08, 2.1, 2.12, 2.55, 2.55, 2.56, 2.56, 2.58]}, "guest_off_its_site_Å": 0.06, "largest_move_of_a_host_atom_Å": 0.58, "the_cell's_moment_μB": 2, "moment_on_the_guest_μB": 0.3, "highest_filled_orbital": {"eV": 0.29, "percent_on_the_guest": 11}, "lowest_empty_orbital": {"eV": 2.53, "percent_on_the_guest": 14}}, "+1": {"nearest_atoms_Å": {"C": [1.92, 2.02, 2.04, 2.15, 2.37]}, "guest_off_its_site_Å": 0.29, "largest_move_of_a_host_atom_Å": 0.65, "the_cell's_moment_μB": 1, "moment_on_the_guest_μB": 0.16, "highest_filled_orbital": {"eV": 1.28, "percent_on_the_guest": 16}, "lowest_empty_orbital": {"eV": 2.76, "percent_on_the_guest": 14}}, "0": {"nearest_atoms_Å": {"C": [1.91, 2.06, 2.06, 2.06]}, "guest_off_its_site_Å": 0.33, "largest_move_of_a_host_atom_Å": 0.7, "the_cell's_moment_μB": 0, "highest_filled_orbital": {"eV": 1.64, "percent_on_the_guest": 15}, "lowest_empty_orbital": {"eV": 4.24, "percent_on_the_guest": 16}}, "-1": {"nearest_atoms_Å": {"C": [2.0, 2.08, 2.1, 2.1, 2.47, 2.47, 2.48]}, "guest_off_its_site_Å": 0.2, "largest_move_of_a_host_atom_Å": 0.65, "the_cell's_moment_μB": 1, "moment_on_the_guest_μB": 0.17, "highest_filled_orbital": {"eV": 3.01, "percent_on_the_guest": 14}, "lowest_empty_orbital": {"eV": 4.2, "percent_on_the_guest": 14}}, "-2": {"nearest_atoms_Å": {"C": [2.08, 2.08, 2.1, 2.1, 2.57, 2.57, 2.57, 2.57, 2.59, 2.59, 2.6, 2.6]}, "guest_off_its_site_Å": 0.04, "largest_move_of_a_host_atom_Å": 0.56, "the_cell's_moment_μB": 0, "highest_filled_orbital": {"eV": 3.19, "percent_on_the_guest": 12}, "lowest_empty_orbital": {"eV": 6.05, "percent_on_the_guest": 0}}}}, "DD-RSH-CAM": {"moments_and_shares": "Hirshfeld's and Voronoi's, in our DFT code", "nearest_atoms_of_the_replaced_atom_Å": {"C": [1.54, 1.54, 1.54, 1.54]}, "by_charge": {"+2": {"nearest_atoms_Å": {"C": [2.07, 2.08, 2.1, 2.12, 2.55, 2.56, 2.56, 2.56, 2.59]}, "guest_off_its_site_Å": 0.06, "largest_move_of_a_host_atom_Å": 0.58, "the_cell's_moment_μB": 2, "moment_on_the_guest_μB": 0.3, "highest_filled_orbital": {"eV": 0.25, "percent_on_the_guest": 11}, "lowest_empty_orbital": {"eV": 2.92, "percent_on_the_guest": 14}}, "+1": {"nearest_atoms_Å": {"C": [1.93, 2.02, 2.05, 2.15, 2.37]}, "guest_off_its_site_Å": 0.29, "largest_move_of_a_host_atom_Å": 0.66, "the_cell's_moment_μB": 1, "moment_on_the_guest_μB": 0.16, "highest_filled_orbital": {"eV": 1.31, "percent_on_the_guest": 16}, "lowest_empty_orbital": {"eV": 3.16, "percent_on_the_guest": 14}}, "0": {"nearest_atoms_Å": {"C": [1.91, 2.05, 2.06, 2.06]}, "guest_off_its_site_Å": 0.33, "largest_move_of_a_host_atom_Å": 0.7, "the_cell's_moment_μB": 0, "highest_filled_orbital": {"eV": 1.63, "percent_on_the_guest": 15}, "lowest_empty_orbital": {"eV": 4.6, "percent_on_the_guest": 15}}, "-1": {"nearest_atoms_Å": {"C": [2.0, 2.08, 2.1, 2.1, 2.47, 2.47, 2.48]}, "guest_off_its_site_Å": 0.19, "largest_move_of_a_host_atom_Å": 0.65, "the_cell's_moment_μB": 1, "moment_on_the_guest_μB": 0.16, "highest_filled_orbital": {"eV": 2.96, "percent_on_the_guest": 14}, "lowest_empty_orbital": {"eV": 4.55, "percent_on_the_guest": 13}}, "-2": {"nearest_atoms_Å": {"C": [2.08, 2.08, 2.1, 2.1, 2.57, 2.57, 2.57, 2.57, 2.59, 2.59, 2.6, 2.6]}, "guest_off_its_site_Å": 0.04, "largest_move_of_a_host_atom_Å": 0.56, "the_cell's_moment_μB": 0, "highest_filled_orbital": {"eV": 3.15, "percent_on_the_guest": 12}, "lowest_empty_orbital": {"eV": 6.33, "percent_on_the_guest": 1}}}}}, "structure": {"host": {"relaxed_in": "r²SCAN", "relaxed_by": "our DFT code", "origin_choice": 2, "cell": {"a": 3.56}, "sites": [["C", "8a", 0.125, 0.125, 0.125]], "starting_structure": "a measured one from the Crystallography Open Database"}, "defect_in_r²SCAN": {"supercell_vectors_Å": [[7.119, -7.119, 0.0], [7.119, 0.0, 7.119], [0.0, -7.119, 7.119]], "the_16_nearest_atoms_from_the_guest_by_charge_Å": {"+2": [["C", -1.13, 1.22, 1.24], ["C", -1.14, -1.24, -1.22], ["C", 1.27, 1.19, -1.18], ["C", 1.26, -1.2, 1.21], ["C", -1.77, -0.03, -1.83], ["C", -1.77, 1.84, 0.04], ["C", -1.77, -1.85, -0.02], ["C", -1.77, 0.02, 1.85], ["C", 0.08, 1.83, -1.82], ["C", 0.08, -1.84, 1.85], ["C", 0.04, -1.85, -1.84], ["C", 0.04, 1.84, 1.86], ["C", 1.89, 0.01, -1.82], ["C", 1.9, 1.83, -0.01], ["C", 1.89, -1.84, 0.03], ["C", 1.89, -0.02, 1.84]], "+1": [["C", -1.03, 1.22, 1.1], ["C", -0.84, -1.28, -1.33], ["C", 1.37, -1.25, 0.88], ["C", 1.37, 1.03, -1.3], ["C", -1.65, -0.01, 1.71], ["C", -1.66, 1.81, -0.1], ["C", 0.17, 1.8, 1.71], ["C", -1.59, -1.93, -0.2], ["C", 0.25, -1.92, 1.64], ["C", -1.58, -0.13, -1.98], ["C", 2.03, -0.12, 1.63], ["C", 0.23, 1.73, -1.97], ["C", 2.03, 1.73, -0.18], ["C", -2.46, -0.95, 0.72], ["C", -0.67, -0.95, 2.51], ["C", -2.46, 0.8, -1.03]], "0": [["C", -1.09, 1.11, 1.1], ["C", -0.83, -1.33, -1.33], ["C", 1.33, -1.32, 0.84], ["C", 1.33, 0.85, -1.32], ["C", -1.7, -0.11, 1.7], ["C", 0.12, 1.71, 1.7], ["C", -1.7, 1.71, -0.11], ["C", -1.6, -2.0, -0.22], ["C", 0.23, -2.0, 1.61], ["C", -1.6, -0.22, -2.0], ["C", 0.23, 1.61, -2.0], ["C", 2.01, -0.22, 1.61], ["C", 2.01, 1.61, -0.23], ["C", -2.48, -1.04, 0.7], ["C", -2.48, 0.71, -1.05], ["C", -0.7, -1.04, 2.49]], "-1": [["C", -1.13, 1.16, 1.15], ["C", -0.99, -1.29, -1.29], ["C", 1.32, 1.02, -1.28], ["C", 1.32, -1.29, 1.01], ["C", -1.73, -0.04, 1.76], ["C", -1.73, 1.76, -0.04], ["C", 0.07, 1.76, 1.75], ["C", -1.68, -1.93, -0.15], ["C", -1.68, -0.15, -1.94], ["C", 0.18, -1.93, 1.71], ["C", 0.18, 1.71, -1.93], ["C", 1.96, -0.15, 1.71], ["C", 1.96, 1.71, -0.16], ["C", 0.11, -1.94, -1.95], ["C", 1.97, -0.08, -1.95], ["C", 1.97, -1.95, -0.09]], "-2": [["C", -1.16, -1.21, -1.21], ["C", -1.16, 1.22, 1.21], ["C", 1.25, -1.19, 1.19], ["C", 1.25, 1.19, -1.19], ["C", -1.8, -1.84, -0.05], ["C", -1.8, 1.84, 0.05], ["C", -1.8, -0.05, -1.84], ["C", -1.8, 0.05, 1.84], ["C", 0.09, -1.83, 1.83], ["C", 0.09, 1.83, -1.83], ["C", 0.0, -1.83, -1.84], ["C", 0.0, 1.84, 1.84], ["C", 1.87, -1.83, 0.05], ["C", 1.87, 1.83, -0.05], ["C", 1.87, 0.05, -1.83], ["C", 1.87, -0.05, 1.83]]}}}, "notes": {"on all the methods": ["Charges from +4 to −2 were calculated, in a supercell of 128 atoms whose images lie 10.1 Å apart. There, at one mean-value k-point, away from Γ, VASP relaxed 48 defect structures with PBEsol, and then, with r²SCAN, the best at each charge that the defect held. A relaxation stops, often at its first step in the second functional, once it is predicted to gain under 4 meV more in the first or 8 meV in the second (16 after its first step), and that gain is counted. One that runs out of steps may have up to 50 meV left. The size correction (after Kumagai and Oba) uses a static permittivity of 5.8. Of the structures in PBEsol, 28 began from random distortions, at charges of +2, +1, 0, −1 and −2. Where PBEsol left other forms near the best there, the lowest few were relaxed in r²SCAN too. That stage found no clearly lower state that is counted.", "Only the nearest neighbours are listed, so longer bonds may be left out.", "Every value leaves out spin–orbit coupling, which in r²SCAN hardly changes the host's gap.", "The host was relaxed with its symmetry kept. On a coarser k-mesh that both codes took, VASP's gap with the supercell's PAW files differs from our DFT code's in HSE06 by −0.018 eV (−0.3%), and in DD-RSH-CAM by −0.009 eV (−0.2%).", "DD-RSH-CAM's share of exact exchange comes from the electronic permittivity in r²SCAN, and wasn't made self-consistent. Fitted to the screening in the random-phase approximation on r²SCAN's bands, its inverse range is 1.68 Å⁻¹.", "The search can still miss a lower structure. In 91 settled defects of a random sample, twelve further random starting structures at each charge that they held lowered the least energy at some Fermi level by over 0.1 eV in 11, in r²SCAN's first supercell. The median of those falls was 0.4 eV (17% of the gap), and the largest 1.9 eV. Counting unstable charges too, 27 of 424 states fell by over 0.1 eV. This record's values include no such further random structures.", "To scale any error here, 0.1 eV is 1.9% of this crystal's gap in HSE06. The tests and other runs of ours that the methods' notes cite mostly used earlier builds of the programs."], "on r²SCAN": ["Aligned by the mean electrostatic potential, HSE06's valence-band top lies 0.60 eV below r²SCAN's, and its conduction-band bottom 0.38 eV above r²SCAN's, whose gap is 4.33 eV with the supercell's settings. Unless it is said below, a deep level stays put while those edges move, so its depth changes by that edge's shift.", "With r²SCAN, VASP also relaxed the states that are stable or nearly so in a larger supercell, of 280 atoms whose images lie 12.8 Å apart, and corrected them likewise. That changed their energies by −0.79 eV at +2, −0.39 eV at +1, −0.56 eV at 0, −0.90 eV at −1 and −1.39 eV at −2. The results include those changes, while the structures and the relaxation that follows a capture are the first cell's. Any other charge takes the change of the nearest one that was repeated. Counting from the valence-band top, the first cell alone gave (+2/+1) at 1.08 eV; (+1/0) at 2.02 eV; (0/−1) at 3.97 eV; (−1/−2) at 4.69 eV. A still larger cell might move (+2/+1), (+1/0), (0/−1), (−1/−2) and the formation energy by up to as much again, either way. For the charge +2 the larger cell seems to have fallen into a lower form. Relaxed again in r²SCAN from HSE06's structure, the first cell reaches a like one, 0.20 eV below its earlier state. So at that charge r²SCAN's structure, orbitals and any capture are that form's, as are any single points on it, while its energy is still the larger cell's.", "At a charge of −2, it has 4 C at 2.08 Å, where C had 4 C at 1.54 Å. At a charge of −1, with one unpaired electron and 72% of the atoms' spin on four C and one Ba, it has 4 C at 1.99 to 2.11 Å, where C had 4 C at 1.54 Å. At a charge of 0, it has 4 C at 1.91 to 2.06 Å, where C had 4 C at 1.54 Å, and lies 0.3 Å off the site. At a charge of +1, with one unpaired electron and 42% of the atoms' spin on one C, it has 4 C at 1.94 to 2.15 Å, where C had 4 C at 1.54 Å, and lies 0.3 Å off the site. At a charge of +2, with two unpaired electrons and 71% of the atoms' spin on four C, it has 4 C at 2.07 to 2.12 Å, where C had 4 C at 1.54 Å.", "At a charge of +1 the defect can capture an electron from the conduction-band bottom, which frees 3.45 eV. The atoms then move, by 1.3 amu^½ Å in mass-weighted distance, and give 0.27 eV to phonons, so the emission peaks at 3.18 eV. By the forces that set off that motion, the phonons' mean energy is 79 meV, and so the Huang–Rhys factor is 3.5. That makes the band 0.35 eV wide at half its height in the cold, and 0.36 eV at 300 K. The two states' parabolas cross 9.2 eV up, which is the classical barrier to capture without light. Any error in HSE06's gap passes into these energies. Stiff modes rule the phonons' mean energy, so the Huang–Rhys factor is a lower bound. In our tests of an earlier version of this method in GaN, emission peaks were 0.15 to 0.9 eV too low, or 4 to 26% of its gap.", "These numbers aren't settled, and are only for information. With the Fermi level at the valence-band top, the formation energy came out at 24.32 eV at a charge of +4.", "The supercell's shape and volume were held, and the strain around this Ba reaches its images, so the formation energies may be too high or too low.", "The size correction reaches 4.0 eV in the first supercell, so the energy at a charge of +3 and +2 is less sure. HSE06 often makes so wide a gap too narrow, by a few tenths of an eV or, in the widest, by over 2 eV, so levels may lie further from one edge or both than is given, and one just inside the true gap may be missed. The edges' error also passes into the formation energies of charged states, and of those with a shallow or localised carrier.", "The chemical potentials rest on energies at 0 K in r²SCAN, by our DFT code, of the elements, the host and any competing phases, each relaxed within its symmetry and searched for lower magnetic states in small cells. Those phases were picked from lists of known and predicted crystals by earlier calculations and learned potentials' estimates, so one may have been missed. Unmeasured cells that seem to be only the host with a little of the guest weren't counted.", "The potentials depend on a compound of which our lists have no measured structure. If it isn't really so stable, the defect would usually cost less.", "By these energies, which may misrank them, this crystal lies at least 115 meV per atom above another form of its formula. Competing phases that are at least four fifths that formula were raised by as much for that part of their atoms, or that difference would count many times over.", "Carbon's chemical potential is diamond's own, counted from graphite.", "At a charge of 0, −1 and −2 the larger supercell changed the energy by far more than is usual, so the two cells may have relaxed to different structures, and the energies and levels there are less sure."], "on HSE06": ["Our DFT code then relaxed the perfect cell and seven of the defect's structures in HSE06, on the same lattice. The perfect cell's atoms hardly moved. The valence-band top is the perfect cell's highest level, moved by HSE06's step from its k-point to the true top, and the gap of 5.3 eV is HSE06's by our DFT code.", "At each structure's end our DFT code searched for a lower electronic state, with the net spin free. The atoms were held in that search, so it can miss a state that is lower only once they have moved. For the states that count it found none more than 0.03 eV lower.", "With r²SCAN, VASP also relaxed the states that are stable or nearly so in a larger supercell, of 280 atoms whose images lie 12.8 Å apart, and corrected them likewise. That changed their energies by −0.79 eV at +2, −0.39 eV at +1, −0.56 eV at 0, −0.90 eV at −1 and −1.39 eV at −2. HSE06 wasn't run in that cell, and its energies at those charges are given the same changes. A still larger cell might move a level by up to as much again, either way. Any other charge takes the change of the nearest one that was repeated. An exception is a charge of +2, where HSE06's energy is changed by −0.58 eV instead. There the larger cell seems to have fallen into a lower form that HSE06's cell already has, and whose gain would otherwise count twice. Relaxed in r²SCAN from HSE06's structure, and corrected likewise, the first cell too ends below its earlier energy, by at least the part that is left out.", "As the Fermi level rises through the gap, the defect's charge goes from +2 to +1, then 0, then −1, then −2. (+2/+1) lies 1.28 eV above the valence-band top and 4.02 eV below the conduction-band bottom. (+1/0) lies 1.71 eV above the valence-band top and 3.59 eV below the conduction-band bottom. (0/−1) lies 3.59 eV above the valence-band top and 1.71 eV below the conduction-band bottom. (−1/−2) lies 4.09 eV above the valence-band top and 1.21 eV below the conduction-band bottom.", "Counting from the valence-band top, the study from r²SCAN's energies, in the same gap, has (+2/+1) at 1.48 eV; (+1/0) at 1.85 eV; (0/−1) at 3.63 eV; (−1/−2) at 4.19 eV.", "At a charge of −2, it has 4 C at 2.09 Å, where C had 4 C at 1.54 Å. At a charge of −1, with one unpaired electron and 64% of the atoms' spin on one Ba and four C, it has 4 C at 2.00 to 2.10 Å, where C had 4 C at 1.54 Å. At a charge of 0, it has 4 C at 1.91 to 2.06 Å, where C had 4 C at 1.54 Å, and lies 0.3 Å off the site. At a charge of +1, with one unpaired electron and 36% of the atoms' spin on one C, it has 4 C at 1.92 to 2.15 Å, where C had 4 C at 1.54 Å, and lies 0.3 Å off the site. At a charge of +2, with two unpaired electrons and 66% of the atoms' spin on four C and one Ba, it has 4 C at 2.07 to 2.12 Å, where C had 4 C at 1.54 Å.", "The defect's own relaxation in HSE06 gained 0.02 eV at +4, 0.01 eV at +3, 0.15 eV at +2, 0.01 eV at +1, 0.01 eV at 0, 0.01 eV at −1 and 0.01 eV at −2.", "At a charge of +1 the defect can capture an electron from the conduction-band bottom, which frees 3.59 eV. The atoms then move, by 1.4 amu^½ Å in mass-weighted distance, and give 0.30 eV to phonons, so the emission peaks at 3.29 eV. By the forces that set off that motion, the phonons' mean energy is 78 meV, and so the Huang–Rhys factor is 3.8. That makes the band 0.36 eV wide at half its height in the cold, and 0.38 eV at 300 K. The two states' parabolas cross 9.0 eV up, which is the classical barrier to capture without light. Any error in HSE06's gap passes into these energies. Stiff modes rule the phonons' mean energy, so the Huang–Rhys factor is a lower bound. This hybrid's light, as it's calculated here, wasn't checked against measurement.", "HSE06 often makes so wide a gap too narrow, by a few tenths of an eV or, in the widest, by over 2 eV, so levels may lie further from one edge or both than is given, and one just inside the true gap may be missed.", "At a charge of +2, 0, −1 and −2 the larger supercell changed the energy by far more than is usual, so the two cells may have relaxed to different structures, and the energies and levels there are less sure."], "on DD-RSH-CAM": ["Our DFT code then relaxed the perfect cell and seven of the defect's structures in DD-RSH-CAM, on the same lattice. The perfect cell's atoms hardly moved. The valence-band top is the perfect cell's highest level, moved by DD-RSH-CAM's step from its k-point to the true top, and the gap of 5.6 eV is DD-RSH-CAM's by our DFT code. DD-RSH-CAM's share of exact exchange falls from 100% at short range to 17% at long range, which is the inverse of the crystal's electronic permittivity, and is half way between at 0.3 Å.", "At each structure's end our DFT code searched for a lower electronic state, with the net spin free. The atoms were held in that search, so it can miss a state that is lower only once they have moved. For the states that count it found none more than 0.03 eV lower.", "With r²SCAN, VASP also relaxed the states that are stable or nearly so in a larger supercell, of 280 atoms whose images lie 12.8 Å apart, and corrected them likewise. That changed their energies by −0.79 eV at +2, −0.39 eV at +1, −0.56 eV at 0, −0.90 eV at −1 and −1.39 eV at −2. DD-RSH-CAM wasn't run in that cell, and its energies at those charges are given the same changes. A still larger cell might move a level by up to as much again, either way. Any other charge takes the change of the nearest one that was repeated. An exception is a charge of +2, where DD-RSH-CAM's energy is changed by −0.59 eV instead. There the larger cell seems to have fallen into a lower form that DD-RSH-CAM's cell already has, and whose gain would otherwise count twice. Relaxed in r²SCAN from DD-RSH-CAM's structure, and corrected likewise, the first cell too ends below its earlier energy, by at least the part that is left out.", "As the Fermi level rises through the gap, the defect's charge goes from +2 to +1, then 0, then −1, then −2. (+2/+1) lies 1.51 eV above the valence-band top and 4.04 eV below the conduction-band bottom. (+1/0) lies 1.92 eV above the valence-band top and 3.64 eV below the conduction-band bottom. (0/−1) lies 3.74 eV above the valence-band top and 1.82 eV below the conduction-band bottom. (−1/−2) lies 4.25 eV above the valence-band top and 1.31 eV below the conduction-band bottom.", "Counting from the valence-band top, the study from r²SCAN's energies, in HSE06's gap of 5.3 eV, has (+2/+1) at 1.48 eV; (+1/0) at 1.85 eV; (0/−1) at 3.63 eV; (−1/−2) at 4.19 eV. That puts (+2/+1) 3.82 eV, (+1/0) 3.45 eV, (0/−1) 1.67 eV and (−1/−2) 1.11 eV below HSE06's conduction-band bottom.", "At a charge of −2, it has 4 C at 2.09 Å, where C had 4 C at 1.54 Å. At a charge of −1, with one unpaired electron and 64% of the atoms' spin on one Ba and four C, it has 4 C at 2.00 to 2.10 Å, where C had 4 C at 1.54 Å. At a charge of 0, it has 4 C at 1.91 to 2.06 Å, where C had 4 C at 1.54 Å, and lies 0.3 Å off the site, and one C atom has moved 0.7 Å away from the defect's site. At a charge of +1, with one unpaired electron and 34% of the atoms' spin on one C, it has 4 C at 1.93 to 2.15 Å, where C had 4 C at 1.54 Å, and lies 0.3 Å off the site. At a charge of +2, with two unpaired electrons and 67% of the atoms' spin on four C and one Ba, it has 4 C at 2.07 to 2.12 Å, where C had 4 C at 1.54 Å.", "The defect's own relaxation in DD-RSH-CAM gained 0.02 eV at +4, 0.01 eV at +3, 0.16 eV at +2, 0.01 eV at +1, 0.01 eV at 0, 0.01 eV at −1 and 0.01 eV at −2.", "At a charge of +1 the defect can capture an electron from the conduction-band bottom, which frees 3.64 eV. The atoms then move, by 1.4 amu^½ Å in mass-weighted distance, and give 0.30 eV to phonons, so the emission peaks at 3.34 eV. By the forces that set off that motion, the phonons' mean energy is 79 meV, and so the Huang–Rhys factor is 3.8. That makes the band 0.36 eV wide at half its height in the cold, and 0.38 eV at 300 K. The two states' parabolas cross 9.4 eV up, which is the classical barrier to capture without light. Any error in DD-RSH-CAM's gap passes into these energies. Stiff modes rule the phonons' mean energy, so the Huang–Rhys factor is a lower bound. This hybrid's light, as it's calculated here, wasn't checked against measurement.", "At a charge of +2, 0, −1 and −2 the larger supercell changed the energy by far more than is usual, so the two cells may have relaxed to different structures, and the energies and levels there are less sure."]}, "run_times": ["HSE06 single point, with a search for lower states, in our DFT code (128 atoms): 159 s on 8 vCPUs (AMD EPYC).", "HSE06 relaxation, with a search for lower states, in our DFT code (128 atoms): 114 s on 8 vCPUs (AMD EPYC).", "HSE06 band edges of the host in our DFT code (2 atoms): 4 s on 16 vCPUs (AMD EPYC).", "HSE06 relaxation, with a search for lower states, in our DFT code, 7 runs (128 atoms): 12 to 38 s each on one H200.", "DD-RSH-CAM single point, with a search for lower states, in our DFT code (128 atoms): 202 s on 8 vCPUs (AMD EPYC).", "DD-RSH-CAM relaxation, with a search for lower states, in our DFT code (128 atoms): 118 s on 8 vCPUs (AMD EPYC).", "DD-RSH-CAM band edges of the host in our DFT code (2 atoms): 6 s on 16 vCPUs (AMD EPYC).", "DD-RSH-CAM relaxation, with a search for lower states, in our DFT code, 7 runs (128 atoms): 17 to 47 s each on one H200.", "HSE06 single point, with a search for lower states, in our DFT code (128 atoms): 8 s on one H200.", "DD-RSH-CAM single point, with a search for lower states, in our DFT code (128 atoms): 10 s on one H200.", "HSE06 single point of a reference in our DFT code, 2 runs (1 to 4 atoms): 16 to 29 s each on 8 vCPUs (AMD EPYC, Intel Xeon).", "r²SCAN single point, with a search for lower states, in our DFT code, 6 runs (128 atoms): 28 to 165 s each on 8 vCPUs (AMD EPYC, Intel Xeon).", "r²SCAN single point of a reference in our DFT code, 2 runs (1 to 4 atoms): 4 to 6 s each on 8 vCPUs (AMD EPYC, Intel Xeon).", "G₀W₀ of the host in our DFT code (2 atoms): 8 s on 16 vCPUs (AMD EPYC).", "G₀W₀ of a doped supercell in our DFT code, 2 runs (128 atoms): 41 to 42 s each on 16 vCPUs (AMD EPYC)."]}